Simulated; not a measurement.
{"formula": "Cu3SbSe4", "space_group": "I-42m", "property": "the elastic constants, and the bulk, shear and Young's moduli", "method": {"name": "small strains, starting from the crystal as relaxed in optB88-vdW", "program": "VASP 6.6.1", "run_in": "optB88-vdW", "as_run": ["VASP strained the relaxed crystal, in optB88-vdW."], "in_general": "The cell is strained slightly along each independent direction, its atoms are relaxed, and the elastic constants are read from the stresses, in the ground state's own method and magnetic order. The moduli are Hill's means for a dense polycrystal at 0 K. They say how a perfect crystal gives at first, and nothing of when it yields or breaks. Our DFT code, VASP or ABINIT gives the forces and stresses, and our own scripts fit the constants to them. Outside our DFT code they also relax the atoms, and they correct VASP's stress for its cutoff."}, "notes": ["VASP strained the relaxed crystal, in optB88-vdW."], "structure": {"cell": {"a": 5.725, "c": 11.428}, "sites": [["Cu", "2a", 0, 0, 0], ["Cu", "4d", 0, 0.5, 0.25], ["Sb", "2b", 0, 0, 0.5], ["Se", "8i", 0.2311, 0.2311, 0.1347]], "relaxed_in": "optB88-vdW", "starting_structure": "a measured one from the Crystallography Open Database"}, "values": {"bulk_modulus_in_GPa": 60, "shear_modulus_in_GPa": 19, "Young's_modulus_in_GPa": 50}, "notes_on_the_results": {"notes": ["Elastic constants in GPa (atoms relaxed under strains of about 2%, x along a and y in the plane of a and b): C₁₁ = 76.1, C₁₂ = 52.2, C₁₃ = 51.8, C₃₃ = 74.9, C₄₄ = 25.7, C₆₆ = 23.7.", "A polycrystal, by Hill's mean: bulk modulus 59.8 GPa, shear modulus 18.6 GPa, Young's modulus 50.5 GPa, Poisson's ratio 0.36."]}, "run_times": {"this_calculation": ["The learned potential PET-OMat, finite-difference Hessian to precondition DFT's relaxation, 4 runs (8 atoms): 7 to 9 s each on 4 vCPUs (Intel Xeon), summing to 32 s.", "VASP, optB88-vdW relaxation in a fixed cell for the elastic constants, 4 runs (8 atoms, 12×12×12 k-mesh, 3 steps): 7.2 to 64 min each on 16 vCPUs (AMD EPYC), summing to 2.4 h.", "Together these used 39 vCPU-hours."]}}